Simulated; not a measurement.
{"formula": "Ba2GaSnAs", "space_group": "P2_1/m", "property": "Seebeck coefficient against doping and temperature", "of": {"carriers": "holes"}, "method": {"name": "Boltzmann equation at a constant relaxation time, on r²SCAN's bands with spin–orbit coupling and without rVV10", "program": "The DFT code and BoltzTraP2 26.3.1", "known_error": "In our tests on six undoped semimetals at 300 K, it had the wrong sign in four, and missed the measured coefficients by 9 to 177 μV/K. In later tests with the DFT code on ScAs and WSi₂, whose bands overlap by over 1 eV, it had the right signs, and missed their small coefficients by up to 7 μV/K. In our tests on 18 doped crystals with gaps under 1 eV in r²SCAN, it missed 76 measured coefficients by 24 μV/K in the median, and nine in ten by under 100. Our checks add no k-points between the lines that a note describes, so a value can occasionally be off by several times what they show, above all where many bands cross near an edge, as in a supercell."}, "notes": ["The undoped values hang on the gap, and the coefficient above all on the assumption that electrons and holes have the same relaxation time.", "Each mass is that of one parabolic band with as many holes and the same conductivity or Seebeck coefficient. Those are of the holes alone, and count the undoped crystal's own among them.", "While one sign of carrier conducts, the coefficient depends on how the relaxation time changes with energy, and not on its length. The second set of values has scattering in proportion to the density of states, which in doped crystals missed measurements by more, nearly always falling short, and sometimes had the wrong sign.", "Doping only moves the Fermi level in the static crystal's bands, which is crude at 10²¹ per cm³. Phonon drag and polarons are left out, and whether the crystal can be so doped or so heated isn't calculated."], "caution": "Some of these results are doubtful; see the notes after them.", "values": {"net_doping_per_cm3": [1e+18, 1e+19, 1e+20, 1e+21], "seebeck_coefficient_microvolt_per_K": {"300 K": [37, 99, 63, 9], "600 K": [30, 48, 98, 21], "900 K": [19, 26, 75, 39]}, "seebeck_coefficient_with_scattering_by_density_of_states_microvolt_per_K": {"300 K": [124, 107, 19, -76], "600 K": [95, 92, 49, -68], "900 K": [77, 76, 58, -49]}, "seebeck_coefficient_by_axis_microvolt_per_K": {"best conducting": {"300 K": [90, 124, 64, 6], "600 K": [73, 86, 104, 16], "900 K": [53, 59, 93, 33]}, "second": {"300 K": [-124, 28, 63, -12], "600 K": [-91, -58, 88, 10], "900 K": [-72, -60, 38, 39]}, "third": {"300 K": [-57, -32, 39, 119], "600 K": [-87, -88, -1, 141], "900 K": [-102, -103, -86, 143]}}, "conductivity_over_relaxation_time_1e18_per_ohm_m_s": {"300 K": [1.5, 1.9, 10, 32], "600 K": [4.9, 5.1, 9.7, 31], "900 K": [8.8, 8.9, 11, 28]}, "conductivity_over_relaxation_time_by_axis_1e18_per_ohm_m_s": {"best conducting": {"300 K": [3.2, 4.4, 25, 84], "600 K": [11, 11, 24, 79], "900 K": [20, 20, 26, 71]}, "second": {"300 K": [0.83, 0.83, 4.0, 8.7], "600 K": [2.6, 2.5, 3.9, 10], "900 K": [4.4, 4.4, 4.6, 10]}, "third": {"300 K": [0.39, 0.39, 1.2, 3.8], "600 K": [1.3, 1.2, 1.2, 3.9], "900 K": [2.3, 2.2, 1.9, 3.8]}}, "undoped_seebeck_coefficient_microvolt_per_K": {"300 K": 27, "600 K": 28, "900 K": 18}, "undoped_seebeck_coefficient_with_scattering_by_density_of_states_microvolt_per_K": {"300 K": 126, "600 K": 95, "900 K": 77}, "undoped_seebeck_coefficient_by_axis_microvolt_per_K": {"best conducting": {"300 K": 83, "600 K": 72, "900 K": 52}, "second": {"300 K": -140, "600 K": -95, "900 K": -74}, "third": {"300 K": -60, "600 K": -88, "900 K": -102}}, "undoped_conductivity_over_relaxation_time_1e18_per_ohm_m_s": {"300 K": 1.4, "600 K": 4.9, "900 K": 8.8}, "undoped_conductivity_over_relaxation_time_by_axis_1e18_per_ohm_m_s": {"best conducting": {"300 K": 3.1, "600 K": 11, "900 K": 20}, "second": {"300 K": 0.84, "600 K": 2.6, "900 K": 4.5}, "third": {"300 K": 0.39, "600 K": 1.3, "900 K": 2.3}}, "undoped_carriers_of_each_sign_per_cm3": {"300 K": 8.1e+18, "600 K": 3.3e+19, "900 K": 7.6e+19}, "fermi_level_below_the_valence_band_top_eV": {"300 K": [0.02, 0.04, 0.17, 0.49], "600 K": [0.05, 0.06, 0.15, 0.46], "900 K": [0.07, 0.08, 0.14, 0.41]}, "conductivity_mass_in_electron_masses": {"300 K": [0.23, 0.23, 0.28, 0.88], "600 K": [0.27, 0.28, 0.31, 0.91], "900 K": [0.36, 0.36, 0.4, 1.0]}, "seebeck_mass_in_electron_masses": {"300 K": [0.4, 0.4, 0.46, 0.3], "600 K": [0.44, 0.44, 0.46, 0.34], "900 K": [0.47, 0.47, 0.47, 0.44]}, "highest_power_factor_over_relaxation_time_1e10_W_per_m_K2_s": {"300 K": 4.2, "600 K": 9.6, "900 K": 10}, "doping_at_that_power_factor_per_cm3": {"300 K": 5e+19, "600 K": 1e+20, "900 K": 3e+20}, "seebeck_coefficient_at_that_power_factor_microvolt_per_K": {"300 K": 90, "600 K": 90, "900 K": 80}, "with_a_coefficient_of_at_least_100_microvolt_per_K": {"highest_power_factor_over_relaxation_time_1e10_W_per_m_K2_s": {"300 K": 4.1, "600 K": 8.4}, "doping_at_that_power_factor_per_cm3": {"300 K": 3e+19, "600 K": 8e+19}, "seebeck_coefficient_at_that_power_factor_microvolt_per_K": {"300 K": 101, "600 K": 100}}, "gap_of_these_bands_eV": 0.03}, "structure": {"cell": {"a": 7.931, "b": 4.608, "c": 10.139, "beta": 107.24}, "sites": [["Ba", "2e", 0.1972, 0.25, 0.4019], ["Ba", "2e", 0.238, 0.25, 0.9672], ["Ga", "2e", 0.516, 0.25, 0.7381], ["Sn", "2e", 0.6724, 0.25, 0.3004], ["As", "2e", 0.8292, 0.25, 0.8263]], "relaxed_in": "r²SCAN+rVV10", "starting_structure": "a calculated one from the Alexandria database"}, "ground_state": {"method": "r²SCAN+rVV10", "program": "dft", "energy_above_hull_meV_per_atom": 38, "magnetic_order": "none"}, "notes_on_the_results": {"notes": ["The undoped crystal's own electrons and holes change the coefficient by 10 μV/K or more up to 10¹⁹ per cm³ at 300 K, up to 10²⁰ at 600 K and up to 10²⁰ at 900 K, and the second set's often at heavier doping and lower temperature too. Those values hang on the gap, and on giving electrons and holes the same relaxation time. r²SCAN usually makes a gap too narrow. HSE06 gives these bands a gap of 0.22 eV.", "The bands have a gap of 0.03 eV, against a gap or overlap of under 0.05 eV without spin–orbit coupling. A narrow gap or an overlap can change much with the method, and these results with it.", "Within 0.3 eV of their top, the valence bands have maxima at Γ (one valley).", "The sums count the calculated bands' states within 1.2 eV of the band edges, with BoltzTraP2's limit on the Fermi function's argument (fd._FD_XMAX) set to 60. For the second set, our script finds the mean squared velocity at each energy in bins of 0.005 meV, on up to eight randomly shifted k-meshes.", "BoltzTraP2 interpolated the bands from 1,175 k-points that symmetry leaves distinct, and misses further points near the edges by about 1 meV. The crystal's lattice planes lie up to 9.7 Å apart, so each k-point near a band edge was put on a line of 12 across the zone, at right angles to those planes. As a check, the sums were repeated with lines of half as many, and with a Fourier series that is smoother from one line to the next, and on a coarser mesh of the interpolated bands, each time with other random shifts. That changes the given tables of Seebeck coefficients and conductivities by 3% or less, with a coefficient's size taken as at least 86 μV/K and at most 500.", "If the real crystal has a gap, even HSE06 may leave it too narrow or closed, since the structure was relaxed without one, which can move the bonds that set it.", "The values without an axis are for grains of all orientations side by side. In so low a symmetry the axes are the conductivity's principal ones, which are found anew at each doping and temperature. It can conduct under 5% as well along the third as it does at best, so the coefficient there is of little use, and a few carriers of the other sign can set it.", "The highest power factor is sought among the dopings of 10¹⁷ to 10²¹ per cm³ that give the coefficient the carriers' own sign, and leave the Fermi level within 0.5 eV of the gap. At 300, 600 and 900 K its coefficient is under 100 μV/K in size, so the carriers' own conduction of heat would leave a poor thermoelectric.", "The remaining notes are on the crystal's structure and ground state.", "The ground state's bands, in r²SCAN+rVV10, touch or overlap only slightly, and that functional can close a real gap."]}, "run_times": {"this_property": ["r²SCAN single point (10 atoms, 32 k-points): 11 s on 4 vCPUs (Intel Xeon).", "r²SCAN single point (10 atoms, 270 k-points): 15 s on 16 vCPUs (Intel Xeon).", "r²SCAN single point with band energies, 2 runs (10 atoms, 120 k-points): 10 s (bands at 20 k-points) and 14 s (bands at 209 k-points) on 16 vCPUs.", "r²SCAN single point with band energies (10 atoms, 120 k-points, bands at 15 k-points): 35 s on 4 vCPUs (Intel Xeon).", "r²SCAN+SOC single point with band energies, 4 runs (10 atoms, 144 k-points): from 33 s (bands at 39 k-points) to 2.5 min (bands at 258 k-points) on 16 vCPUs, summing to 4.4 min.", "r²SCAN+SOC single point with band energies, 3 runs (10 atoms, 144 k-points): from 86 s to 3.2 min (both of those: bands at 235 k-points) on 16 vCPUs (Intel Xeon), summing to 6.6 min.", "BoltzTraP2, band interpolation and Boltzmann transport, 4 runs (10 atoms, 9 bands): from 16 s to 38 s (both of those: 1,175 irreducible k-points) on 4 vCPUs (AMD EPYC), summing to 1.9 min.", "BoltzTraP2, band interpolation and search for valleys (10 atoms, 9 bands, 477 irreducible k-points): 13 s on 4 vCPUs (Intel Xeon).", "Together these used 3.3 vCPU-hours."]}}